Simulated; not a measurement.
{"material": "amorphous Al₀.₅Sc₀.₅O₁.₀₉N₀.₂₇ on GaN", "family": "amorphous insulators on GaN and silicon carbide", "design": {"channel": "GaN", "host": "Al", "guest": "Sc", "share": 0.5, "nitrogen": 0.2}, "what": "one periodic stack of amorphous Al₀.₅Sc₀.₅O₁.₀₉N₀.₂₇ and GaN(0001), with two interfaces", "formula": "Al26Ga120Sc26H18N136O63", "method": "Quenched from the melt with the learned potential PET-MAD, and partly relaxed in r²SCAN with the channel's inner planes held. The barriers use this stack's line-up, HSE06 edges for the channel, and dielectric-dependent PBE0 edges for the vibrating glass. The channel is two mirrored halves, whose backs are capped with hydrogen and face each other across a gap.", "check_against_measurements": {"summary": "Barriers for holes were compared with 18 photoemission values from three groups, mostly of simple oxides on GaN. A change of insulator within one group's values was 0.63 eV off, against 1.03 eV for predicting no change, but among the metal oxides alone it was hardly better than predicting no change. Barriers for electrons failed the same check (1.6 eV off, no better than no change), and oxynitrides, the interface's own dipole and the other properties are unchecked.", "properties": {"barrier for holes": {"bar": "missed, with an error in a change of 0.63 eV, where 0.5 was allowed and predicting no change gives 1.03", "least_change_taken_as_resolved": "0.65 eV"}}, "failed": {"barrier for electrons": "an error in a change of 1.63 eV, against a bar of 0.50 and 1.60 for predicting no change"}}, "known_limit": "Against 12 measured cases on GaN and SiC, ten of this method's conduction edges were within about 0.8 eV, as often high as low. MgO's was about 3 eV too low, and that of an oxide of Al and Ti 1.5 eV too high. So a change in the barrier for electrons between insulators was no better than predicting none.", "caveats": ["By our own rule, a cell is partly crystallised if its cations' strongest Bragg peak is over half a perfect crystal's. Glassy ones have 0.15 to 0.4 of it, and some lie between.", "The hybrid's gaps of these glasses can miss those of real films by about 2 eV either way. Silica's is 9.9 eV against a measured 8.9 (Afanas'ev and Stesmans, 2000), and MgO's barriers on GaN are 2.3 eV for holes and 0.1 for electrons, against a measured 1.2 and 2.8 (Supardan and colleagues, 2019)."], "against_photoemission": "This very pair wasn't compared. In the check's Al₂O₃ on GaN, the insulator's conduction edge over the channel's valence edge is 0.13 eV above the median of 3 series of measurements (whose values span 0.8 eV), and the barrier for holes is within 0.1 eV of the median of 2 series of measurements (whose values span 0.8 eV). In the check's Al₀.₆₄Ti₀.₃₆O₁.₆₈ on GaN, the insulator's conduction edge over the channel's valence edge is 1.55 eV above one group's measured value, and the barrier for holes is 0.66 eV above one group's measured value. Nitrogen moves the valence edge, and this design may miss by another amount.", "quench_ps": 13.8, "partly_crystallised": false, "strongest_bragg_peak_of_the_cations": 0.382, "barriers_ev": {"electrons": 1.976, "holes": -0.086}, "r2scan_gap_at_one_k_point_ev": 1.319, "largest_force_left_ev_angstrom": 0.106, "structure_from_learned_potential": {"lattice_angstrom": [[9.567, 5.524, 0.0], [-9.567, 5.524, 0.0], [0.0, 0.0, 46.48]], "sites_fractional": [["Ga", 0.0058, 0.5051, 0.6037], ["Ga", 0.1673, 0.8344, 0.604], ["Ga", 0.0024, 0.0011, 0.6028], ["Ga", 0.1747, 0.3405, 0.604], ["Ga", 0.3321, 0.6676, 0.6035], ["Ga", 0.3394, 0.1693, 0.6018], ["Ga", 0.502, 0.5039, 0.6034], ["Ga", 0.6716, 0.8366, 0.6024], ["Ga", 0.5059, 0.0059, 0.6034], ["Ga", 0.6682, 0.3377, 0.6051], ["Ga", 0.8378, 0.6714, 0.602], ["Ga", 0.8369, 0.171, 0.6041], ["N", 0.1688, 0.6707, 0.5893], ["N", 0.3366, 0.9998, 0.5901], ["N", 0.1705, 0.1705, 0.5904], ["N", 0.3358, 0.5047, 0.5892], ["N", 0.5023, 0.8365, 0.5906], ["N", 0.5041, 0.3366, 0.589], ["N", 0.6706, 0.6703, 0.589], ["N", 0.8372, 0.0055, 0.5899], ["N", 0.6713, 0.1717, 0.5902], ["N", 0.8362, 0.5018, 0.5903], ["N", 0.0042, 0.8369, 0.5889], ["N", 0.0045, 0.3359, 0.5908], ["Ga", 0.1668, 0.6672, 0.5476], ["Ga", 0.3335, 0.9994, 0.5477], ["Ga", 0.1673, 0.1676, 0.5478], ["Ga", 0.3337, 0.5005, 0.5476], ["Ga", 0.5, 0.8336, 0.548], ["Ga", 0.5012, 0.3342, 0.5476], ["Ga", 0.6668, 0.6666, 0.5474], ["Ga", 0.8339, 0.001, 0.5477], ["Ga", 0.6674, 0.1678, 0.548], ["Ga", 0.8334, 0.4997, 0.548], ["Ga", 0.0007, 0.8337, 0.5473], ["Ga", 0.0007, 0.3336, 0.5482], ["N", 0.0, 0.5, 0.534], ["N", 0.1667, 0.8333, 0.534], ["N", 0.0, 0.0, 0.534], ["N", 0.1667, 0.3333, 0.534], ["N", 0.3333, 0.6667, 0.534], ["N", 0.3333, 0.1667, 0.534], ["N", 0.5, 0.5, 0.534], ["N", 0.6667, 0.8333, 0.534], ["N", 0.5, 0.0, 0.534], ["N", 0.6667, 0.3333, 0.534], ["N", 0.8333, 0.6667, 0.534], ["N", 0.8333, 0.1667, 0.534], ["Ga", 0.0, 0.5, 0.4919], ["Ga", 0.1667, 0.8333, 0.4919], ["Ga", 0.0, 0.0, 0.4919], ["Ga", 0.1667, 0.3333, 0.4919], ["Ga", 0.3333, 0.6667, 0.4919], ["Ga", 0.3333, 0.1667, 0.4919], ["Ga", 0.5, 0.5, 0.4919], ["Ga", 0.6667, 0.8333, 0.4919], ["Ga", 0.5, 0.0, 0.4919], ["Ga", 0.6667, 0.3333, 0.4919], ["Ga", 0.8333, 0.6667, 0.4919], ["Ga", 0.8333, 0.1667, 0.4919], ["N", 0.1667, 0.6667, 0.4781], ["N", 0.3333, 1.0, 0.4781], ["N", 0.1667, 0.1667, 0.4781], ["N", 0.3333, 0.5, 0.4781], ["N", 0.5, 0.8333, 0.4781], ["N", 0.5, 0.3333, 0.4781], ["N", 0.6667, 0.6667, 0.4781], ["N", 0.8333, 1.0, 0.4781], ["N", 0.6667, 0.1667, 0.4781], ["N", 0.8333, 0.5, 0.4781], ["N", 0.0, 0.8333, 0.4781], ["N", 1.0, 0.3333, 0.4781], ["Ga", 0.1667, 0.6667, 0.436], ["Ga", 0.3333, 1.0, 0.436], ["Ga", 0.1667, 0.1667, 0.436], ["Ga", 0.3333, 0.5, 0.436], ["Ga", 0.5, 0.8333, 0.436], ["Ga", 0.5, 0.3333, 0.436], ["Ga", 0.6667, 0.6667, 0.436], ["Ga", 0.8333, 1.0, 0.436], ["Ga", 0.6667, 0.1667, 0.436], ["Ga", 0.8333, 0.5, 0.436], ["Ga", 0.0, 0.8333, 0.436], ["Ga", 1.0, 0.3333, 0.436], ["N", 0.0, 0.5, 0.4223], ["N", 0.1667, 0.8333, 0.4223], ["N", 0.0, 0.0, 0.4223], ["N", 0.1667, 0.3333, 0.4223], ["N", 0.3333, 0.6667, 0.4223], ["N", 0.3333, 0.1667, 0.4223], ["N", 0.5, 0.5, 0.4223], ["N", 0.6667, 0.8333, 0.4223], ["N", 0.5, 0.0, 0.4223], ["N", 0.6667, 0.3333, 0.4223], ["N", 0.8333, 0.6667, 0.4223], ["N", 0.8333, 0.1667, 0.4223], ["Ga", 0.0, 0.5, 0.3801], ["Ga", 0.1667, 0.8333, 0.3801], ["Ga", 0.0, 0.0, 0.3801], ["Ga", 0.1667, 0.3333, 0.3801], ["Ga", 0.3333, 0.6667, 0.3801], ["Ga", 0.3333, 0.1667, 0.3801], ["Ga", 0.5, 0.5, 0.3801], ["Ga", 0.6667, 0.8333, 0.3801], ["Ga", 0.5, 0.0, 0.3801], ["Ga", 0.6667, 0.3333, 0.3801], ["Ga", 0.8333, 0.6667, 0.3801], ["Ga", 0.8333, 0.1667, 0.3801], ["N", 0.1667, 0.6667, 0.3664], ["N", 0.3333, 1.0, 0.3664], ["N", 0.1667, 0.1667, 0.3664], ["N", 0.3333, 0.5, 0.3664], ["N", 0.5, 0.8333, 0.3664], ["N", 0.5, 0.3333, 0.3664], ["N", 0.6667, 0.6667, 0.3664], ["N", 0.8333, 1.0, 0.3664], ["N", 0.6667, 0.1667, 0.3664], ["N", 0.8333, 0.5, 0.3664], ["N", 0.0, 0.8333, 0.3664], ["N", 1.0, 0.3333, 0.3664], ["H", 0.3333, 1.0, 0.3444], ["H", 0.1667, 0.1667, 0.3444], ["H", 0.3333, 0.5, 0.3444], ["H", 0.5, 0.8333, 0.3444], ["H", 0.6667, 0.6667, 0.3444], ["H", 0.6667, 0.1667, 0.3444], ["H", 0.8333, 0.5, 0.3444], ["H", 0.0, 0.8333, 0.3444], ["H", 1.0, 0.3333, 0.3444], ["Ga", 0.999, 0.4996, 0.0009], ["Ga", 0.168, 0.8333, 0.0078], ["Ga", 0.0002, 0.0025, 0.0009], ["Ga", 0.1639, 0.3299, 0.999], ["Ga", 0.3311, 0.662, 0.0001], ["Ga", 0.3366, 0.1695, 0.999], ["Ga", 0.4971, 0.499, 0.0015], ["Ga", 0.6685, 0.8284, 0.9982], ["Ga", 0.5033, 0.9995, 0.9958], ["Ga", 0.6655, 0.3335, 0.9977], ["Ga", 0.8324, 0.6639, 0.0022], ["Ga", 0.8313, 0.1662, 0.0003], ["N", 0.1655, 0.6658, 0.015], ["N", 0.3372, 0.0, 0.0125], ["N", 0.1668, 0.1657, 0.0133], ["N", 0.3279, 0.4945, 0.0144], ["N", 0.5016, 0.8319, 0.0113], ["N", 0.5027, 0.3344, 0.0143], ["N", 0.6672, 0.6656, 0.0146], ["N", 0.8306, 0.9976, 0.0134], ["N", 0.6644, 0.1658, 0.0128], ["N", 0.8322, 0.4981, 0.0143], ["N", 0.0005, 0.8354, 0.014], ["N", 0.9989, 0.3324, 0.0137], ["Ga", 0.1666, 0.6647, 0.0571], ["Ga", 0.3369, 0.0026, 0.056], ["Ga", 0.1674, 0.1675, 0.0556], ["Ga", 0.3323, 0.4986, 0.0561], ["Ga", 0.5009, 0.834, 0.0546], ["Ga", 0.5014, 0.3339, 0.0557], ["Ga", 0.666, 0.6666, 0.0563], ["Ga", 0.8321, 0.9995, 0.0557], ["Ga", 0.6662, 0.167, 0.0551], ["Ga", 0.8324, 0.4985, 0.056], ["Ga", 0.9986, 0.8338, 0.057], ["Ga", 0.0001, 0.3328, 0.0558], ["N", 0.0, 0.5, 0.0696], ["N", 0.1667, 0.8333, 0.0696], ["N", 0.0, 0.0, 0.0696], ["N", 0.1667, 0.3333, 0.0696], ["N", 0.3333, 0.6667, 0.0696], ["N", 0.3333, 0.1667, 0.0696], ["N", 0.5, 0.5, 0.0696], ["N", 0.6667, 0.8333, 0.0696], ["N", 0.5, 0.0, 0.0696], ["N", 0.6667, 0.3333, 0.0696], ["N", 0.8333, 0.6667, 0.0696], ["N", 0.8333, 0.1667, 0.0696], ["Ga", 0.0, 0.5, 0.1118], ["Ga", 0.1667, 0.8333, 0.1118], ["Ga", 0.0, 0.0, 0.1118], ["Ga", 0.1667, 0.3333, 0.1118], ["Ga", 0.3333, 0.6667, 0.1118], ["Ga", 0.3333, 0.1667, 0.1118], ["Ga", 0.5, 0.5, 0.1118], ["Ga", 0.6667, 0.8333, 0.1118], ["Ga", 0.5, 0.0, 0.1118], ["Ga", 0.6667, 0.3333, 0.1118], ["Ga", 0.8333, 0.6667, 0.1118], ["Ga", 0.8333, 0.1667, 0.1118], ["N", 0.1667, 0.6667, 0.1255], ["N", 0.3333, 1.0, 0.1255], ["N", 0.1667, 0.1667, 0.1255], ["N", 0.3333, 0.5, 0.1255], ["N", 0.5, 0.8333, 0.1255], ["N", 0.5, 0.3333, 0.1255], ["N", 0.6667, 0.6667, 0.1255], ["N", 0.8333, 1.0, 0.1255], ["N", 0.6667, 0.1667, 0.1255], ["N", 0.8333, 0.5, 0.1255], ["N", 0.0, 0.8333, 0.1255], ["N", 1.0, 0.3333, 0.1255], ["Ga", 0.1667, 0.6667, 0.1676], ["Ga", 0.3333, 1.0, 0.1676], ["Ga", 0.1667, 0.1667, 0.1676], ["Ga", 0.3333, 0.5, 0.1676], ["Ga", 0.5, 0.8333, 0.1676], ["Ga", 0.5, 0.3333, 0.1676], ["Ga", 0.6667, 0.6667, 0.1676], ["Ga", 0.8333, 1.0, 0.1676], ["Ga", 0.6667, 0.1667, 0.1676], ["Ga", 0.8333, 0.5, 0.1676], ["Ga", 0.0, 0.8333, 0.1676], ["Ga", 1.0, 0.3333, 0.1676], ["N", 0.0, 0.5, 0.1814], ["N", 0.1667, 0.8333, 0.1814], ["N", 0.0, 0.0, 0.1814], ["N", 0.1667, 0.3333, 0.1814], ["N", 0.3333, 0.6667, 0.1814], ["N", 0.3333, 0.1667, 0.1814], ["N", 0.5, 0.5, 0.1814], ["N", 0.6667, 0.8333, 0.1814], ["N", 0.5, 0.0, 0.1814], ["N", 0.6667, 0.3333, 0.1814], ["N", 0.8333, 0.6667, 0.1814], ["N", 0.8333, 0.1667, 0.1814], ["Ga", 0.0, 0.5, 0.2235], ["Ga", 0.1667, 0.8333, 0.2235], ["Ga", 0.0, 0.0, 0.2235], ["Ga", 0.1667, 0.3333, 0.2235], ["Ga", 0.3333, 0.6667, 0.2235], ["Ga", 0.3333, 0.1667, 0.2235], ["Ga", 0.5, 0.5, 0.2235], ["Ga", 0.6667, 0.8333, 0.2235], ["Ga", 0.5, 0.0, 0.2235], ["Ga", 0.6667, 0.3333, 0.2235], ["Ga", 0.8333, 0.6667, 0.2235], ["Ga", 0.8333, 0.1667, 0.2235], ["N", 0.1667, 0.6667, 0.2373], ["N", 0.3333, 1.0, 0.2373], ["N", 0.1667, 0.1667, 0.2373], ["N", 0.3333, 0.5, 0.2373], ["N", 0.5, 0.8333, 0.2373], ["N", 0.5, 0.3333, 0.2373], ["N", 0.6667, 0.6667, 0.2373], ["N", 0.8333, 1.0, 0.2373], ["N", 0.6667, 0.1667, 0.2373], ["N", 0.8333, 0.5, 0.2373], ["N", 0.0, 0.8333, 0.2373], ["N", 1.0, 0.3333, 0.2373], ["H", 0.3333, 1.0, 0.2592], ["H", 0.1667, 0.1667, 0.2592], ["H", 0.3333, 0.5, 0.2592], ["H", 0.5, 0.8333, 0.2592], ["H", 0.6667, 0.6667, 0.2592], ["H", 0.6667, 0.1667, 0.2592], ["H", 0.8333, 0.5, 0.2592], ["H", 0.0, 0.8333, 0.2592], ["H", 1.0, 0.3333, 0.2592], ["O", 0.4919, 0.6488, 0.6856], ["O", 0.5013, 0.9023, 0.873], ["Sc", 0.0375, 0.7505, 0.8965], ["Sc", 0.4948, 0.3502, 0.9401], ["Sc", 0.1484, 0.4873, 0.9402], ["Al", 0.5949, 0.006, 0.7777], ["Al", 0.8455, 0.5134, 0.9467], ["O", 0.974, 0.9951, 0.96], ["O", 0.1477, 0.6601, 0.7255], ["Sc", 0.4975, 0.8222, 0.6631], ["Sc", 0.0183, 0.6512, 0.8168], ["Al", 0.3228, 0.1226, 0.8905], ["O", 0.3469, 0.5822, 0.7446], ["Al", 0.993, 0.0698, 0.7938], ["N", 0.5016, 0.499, 0.6431], ["O", 0.5254, 0.0211, 0.6451], ["O", 0.0387, 0.8496, 0.7459], ["Sc", 0.326, 0.9947, 0.6688], ["Al", 0.8889, 0.2327, 0.8903], ["N", 0.2743, 0.1616, 0.7446], ["N", 0.3522, 0.4036, 0.7998], ["O", 0.1448, 0.4382, 0.8431], ["N", 0.3709, 0.3272, 0.6877], ["N", 0.9802, 0.9604, 0.848], ["N", 0.8397, 0.2738, 0.8546], ["Sc", 0.6739, 0.6691, 0.665], ["O", 0.4909, 0.5098, 0.9623], ["O", 0.4557, 0.0354, 0.7604], ["O", 0.3572, 0.158, 0.8528], ["N", 0.0176, 0.1621, 0.6907], ["O", 0.0028, 0.9937, 0.6426], ["O", 0.151, 0.9795, 0.8902], ["Al", 0.4073, 0.2386, 0.7168], ["N", 0.6607, 0.3324, 0.6467], ["Al", 0.8338, 0.8175, 0.8292], ["Al", 0.6757, 0.1824, 0.6597], ["O", 0.1163, 0.3023, 0.9588], ["O", 0.0099, 0.6226, 0.8609], ["Sc", 0.552, 0.0208, 0.7185], ["Sc", 0.1749, 0.1702, 0.665], ["N", 0.7281, 0.1882, 0.7606], ["O", 0.9284, 0.4347, 0.6924], ["Al", 0.9733, 0.1454, 0.9448], ["Al", 0.0142, 0.6991, 0.725], ["O", 0.567, 0.8827, 0.7512], ["Al", 0.3185, 0.2439, 0.7815], ["N", 0.6836, 0.3452, 0.9562], ["O", 0.4963, 0.767, 0.9231], ["O", 0.3428, 0.2743, 0.9062], ["Al", 0.5481, 0.6573, 0.9373], ["Sc", 0.8359, 0.9993, 0.6732], ["Al", 0.9883, 0.9862, 0.8869], ["O", 0.9722, 0.4708, 0.8035], ["O", 0.0153, 0.5124, 0.6434], ["O", 0.8626, 0.6757, 0.9619], ["O", 0.1864, 0.3479, 0.6448], ["Sc", 0.8184, 0.3507, 0.7271], ["N", 0.6381, 0.6405, 0.7502], ["O", 0.5287, 0.021, 0.9564], ["O", 0.3233, 0.6717, 0.6432], ["Sc", 0.0184, 0.3336, 0.6719], ["Sc", 0.4529, 0.5879, 0.7797], ["O", 0.445, 0.1154, 0.7003], ["O", 0.6927, 0.5274, 0.691], ["Al", 0.9176, 0.2275, 0.7653], ["O", 0.6599, 0.4509, 0.8587], ["O", 0.4135, 0.4642, 0.8576], ["O", 0.6025, 0.9768, 0.8134], ["Sc", 0.5465, 0.7338, 0.7256], ["O", 0.0005, 0.4102, 0.9022], ["Al", 0.3551, 0.4792, 0.6709], ["O", 0.8513, 0.6856, 0.6422], ["Sc", 0.8385, 0.7501, 0.7694], ["Sc", 0.4836, 0.3393, 0.832], ["Al", 0.9704, 0.3423, 0.826], ["O", 0.0059, 0.7069, 0.687], ["O", 0.842, 0.8998, 0.7945], ["O", 0.6393, 0.9193, 0.6961], ["O", 0.3534, 0.1702, 0.642], ["O", 0.8537, 0.8399, 0.6869], ["O", 0.2919, 0.6281, 0.9627], ["Sc", 0.4185, 0.8776, 0.9158], ["Sc", 0.5458, 0.8185, 0.8393], ["O", 0.9027, 0.8362, 0.9097], ["Sc", 0.5928, 0.1063, 0.8706], ["O", 0.9683, 0.2161, 0.8015], ["O", 0.3961, 0.6559, 0.8163], ["O", 0.6754, 0.8402, 0.6425], ["O", 0.6947, 0.7912, 0.9589], ["Al", 0.3783, 0.4399, 0.8954], ["O", 0.8735, 0.5668, 0.9107], ["N", 0.6702, 0.7325, 0.8476], ["O", 0.3566, 0.8446, 0.6879], ["O", 0.851, 0.5668, 0.74], ["O", 0.9656, 0.0992, 0.7555], ["O", 0.8278, 0.1575, 0.9593], ["O", 0.7087, 0.1886, 0.6973], ["O", 0.2052, 0.4955, 0.691], ["O", 0.2013, 0.7282, 0.9058], ["Al", 0.4967, 0.341, 0.658], ["O", 0.4422, 0.0744, 0.9006], ["O", 0.8281, 0.1758, 0.6455], ["O", 0.3567, 0.1932, 0.9612], ["N", 0.1644, 0.0835, 0.7969], ["O", 0.0134, 0.3758, 0.7429], ["O", 0.1804, 0.8486, 0.8078], ["O", 0.8641, 0.6899, 0.8082], ["Al", 0.681, 0.1765, 0.9434], ["Sc", 0.1747, 0.9984, 0.8345], ["Sc", 0.0749, 0.0639, 0.7249], ["Al", 0.1778, 0.5196, 0.7296], ["Al", 0.0026, 0.8464, 0.6654], ["Sc", 0.2346, 0.9704, 0.7706], ["O", 0.9636, 0.1245, 0.9053], ["Al", 0.5735, 0.2241, 0.7669], ["Sc", 0.8216, 0.4343, 0.8763], ["O", 0.159, 0.8379, 0.6441], ["Sc", 0.8458, 0.5156, 0.6651], ["Sc", 0.153, 0.5544, 0.8791], ["O", 0.5888, 0.3358, 0.7357], ["O", 0.2624, 0.4957, 0.9038], ["N", 0.5602, 0.5482, 0.9084], ["O", 0.1522, 0.9951, 0.6869], ["Al", 0.3096, 0.481, 0.8296], ["Al", 0.6188, 0.5851, 0.8709], ["N", 0.7197, 0.1886, 0.9054], ["Al", 0.8572, 0.8215, 0.9458], ["Al", 0.6765, 0.5226, 0.729], ["O", 0.9912, 0.5072, 0.961], ["N", 0.4866, 0.2545, 0.7951], ["Sc", 0.1718, 0.6641, 0.6747]]}, "structure_after_r2scan": {"lattice_angstrom": [[9.567, 5.524, 0.0], [-9.567, 5.524, 0.0], [0.0, 0.0, 46.48]], "sites_fractional": [["Ga", 0.0037, 0.5034, 0.6041], ["Ga", 0.1649, 0.8324, 0.6041], ["Ga", 0.0002, 0.9989, 0.603], ["Ga", 0.1724, 0.3386, 0.6042], ["Ga", 0.3295, 0.6655, 0.6037], ["Ga", 0.3372, 0.1677, 0.602], ["Ga", 0.4997, 0.5018, 0.6037], ["Ga", 0.6695, 0.8345, 0.6026], ["Ga", 0.5038, 0.0038, 0.6036], ["Ga", 0.6653, 0.3353, 0.6053], ["Ga", 0.8358, 0.6697, 0.6023], ["Ga", 0.8347, 0.1691, 0.6043], ["N", 0.1665, 0.6689, 0.5894], ["N", 0.3346, 0.9982, 0.5902], ["N", 0.1684, 0.1687, 0.5904], ["N", 0.3336, 0.503, 0.5893], ["N", 0.5003, 0.8346, 0.5907], ["N", 0.5018, 0.3348, 0.589], ["N", 0.6688, 0.6687, 0.5892], ["N", 0.8352, 0.0038, 0.59], ["N", 0.6693, 0.1697, 0.5902], ["N", 0.8343, 0.5003, 0.5905], ["N", 0.0021, 0.835, 0.589], ["N", 0.0024, 0.3345, 0.5909], ["Ga", 0.1666, 0.667, 0.5478], ["Ga", 0.3334, 0.9993, 0.5479], ["Ga", 0.167, 0.1674, 0.5481], ["Ga", 0.3334, 0.5004, 0.5478], ["Ga", 0.4997, 0.8333, 0.5482], ["Ga", 0.501, 0.334, 0.5477], ["Ga", 0.6667, 0.6665, 0.5476], ["Ga", 0.8336, 0.0009, 0.5479], ["Ga", 0.6671, 0.1676, 0.5481], ["Ga", 0.8332, 0.4995, 0.5483], ["Ga", 0.0005, 0.8334, 0.5475], ["Ga", 0.0005, 0.3336, 0.5484], ["N", 0.0, 0.5, 0.534], ["N", 0.1667, 0.8333, 0.534], ["N", 0.0, 0.0, 0.534], ["N", 0.1667, 0.3333, 0.534], ["N", 0.3333, 0.6667, 0.534], ["N", 0.3333, 0.1667, 0.534], ["N", 0.5, 0.5, 0.534], ["N", 0.6667, 0.8333, 0.534], ["N", 0.5, 0.0, 0.534], ["N", 0.6667, 0.3333, 0.534], ["N", 0.8333, 0.6667, 0.534], ["N", 0.8333, 0.1667, 0.534], ["Ga", 0.0, 0.5, 0.4919], ["Ga", 0.1667, 0.8333, 0.4919], ["Ga", 0.0, 0.0, 0.4919], ["Ga", 0.1667, 0.3333, 0.4919], ["Ga", 0.3333, 0.6667, 0.4919], ["Ga", 0.3333, 0.1667, 0.4919], ["Ga", 0.5, 0.5, 0.4919], ["Ga", 0.6667, 0.8333, 0.4919], ["Ga", 0.5, 0.0, 0.4919], ["Ga", 0.6667, 0.3333, 0.4919], ["Ga", 0.8333, 0.6667, 0.4919], ["Ga", 0.8333, 0.1667, 0.4919], ["N", 0.1667, 0.6667, 0.4781], ["N", 0.3333, 1.0, 0.4781], ["N", 0.1667, 0.1667, 0.4781], ["N", 0.3333, 0.5, 0.4781], ["N", 0.5, 0.8333, 0.4781], ["N", 0.5, 0.3333, 0.4781], ["N", 0.6667, 0.6667, 0.4781], ["N", 0.8333, 1.0, 0.4781], ["N", 0.6667, 0.1667, 0.4781], ["N", 0.8333, 0.5, 0.4781], ["N", 0.0, 0.8333, 0.4781], ["N", 1.0, 0.3333, 0.4781], ["Ga", 0.1667, 0.6667, 0.436], ["Ga", 0.3333, 1.0, 0.436], ["Ga", 0.1667, 0.1667, 0.436], ["Ga", 0.3333, 0.5, 0.436], ["Ga", 0.5, 0.8333, 0.436], ["Ga", 0.5, 0.3333, 0.436], ["Ga", 0.6667, 0.6667, 0.436], ["Ga", 0.8333, 1.0, 0.436], ["Ga", 0.6667, 0.1667, 0.436], ["Ga", 0.8333, 0.5, 0.436], ["Ga", 0.0, 0.8333, 0.436], ["Ga", 1.0, 0.3333, 0.436], ["N", 0.0, 0.5, 0.4223], ["N", 0.1667, 0.8333, 0.4223], ["N", 0.0, 0.0, 0.4223], ["N", 0.1667, 0.3333, 0.4223], ["N", 0.3333, 0.6667, 0.4223], ["N", 0.3333, 0.1667, 0.4223], ["N", 0.5, 0.5, 0.4223], ["N", 0.6667, 0.8333, 0.4223], ["N", 0.5, 0.0, 0.4223], ["N", 0.6667, 0.3333, 0.4223], ["N", 0.8333, 0.6667, 0.4223], ["N", 0.8333, 0.1667, 0.4223], ["Ga", 0.0, 0.5, 0.3801], ["Ga", 0.1667, 0.8333, 0.3801], ["Ga", 0.0, 0.0, 0.3801], ["Ga", 0.1667, 0.3333, 0.3801], ["Ga", 0.3333, 0.6667, 0.3801], ["Ga", 0.3333, 0.1667, 0.3801], ["Ga", 0.5, 0.5, 0.3801], ["Ga", 0.6667, 0.8333, 0.3801], ["Ga", 0.5, 0.0, 0.3801], ["Ga", 0.6667, 0.3333, 0.3801], ["Ga", 0.8333, 0.6667, 0.3801], ["Ga", 0.8333, 0.1667, 0.3801], ["N", 0.1667, 0.6667, 0.3664], ["N", 0.3333, 1.0, 0.3664], ["N", 0.1667, 0.1667, 0.3664], ["N", 0.3333, 0.5, 0.3664], ["N", 0.5, 0.8333, 0.3664], ["N", 0.5, 0.3333, 0.3664], ["N", 0.6667, 0.6667, 0.3664], ["N", 0.8333, 1.0, 0.3664], ["N", 0.6667, 0.1667, 0.3664], ["N", 0.8333, 0.5, 0.3664], ["N", 0.0, 0.8333, 0.3664], ["N", 1.0, 0.3333, 0.3664], ["H", 0.3333, 1.0, 0.3444], ["H", 0.1667, 0.1667, 0.3444], ["H", 0.3333, 0.5, 0.3444], ["H", 0.5, 0.8333, 0.3444], ["H", 0.6667, 0.6667, 0.3444], ["H", 0.6667, 0.1667, 0.3444], ["H", 0.8333, 0.5, 0.3444], ["H", 0.0, 0.8333, 0.3444], ["H", 1.0, 0.3333, 0.3444], ["Ga", 0.9983, 0.4991, 0.0003], ["Ga", 0.1671, 0.8332, 0.0073], ["Ga", 0.9992, 0.0019, 0.0008], ["Ga", 0.163, 0.3294, 0.9985], ["Ga", 0.3291, 0.6605, 0.9998], ["Ga", 0.3362, 0.1696, 0.9988], ["Ga", 0.4966, 0.4988, 0.0015], ["Ga", 0.6671, 0.8274, 0.9982], ["Ga", 0.5029, 0.9995, 0.9958], ["Ga", 0.6651, 0.3336, 0.9975], ["Ga", 0.8312, 0.6621, 0.0023], ["Ga", 0.8303, 0.1658, 0.9998], ["N", 0.1641, 0.6656, 0.0149], ["N", 0.3365, 0.9999, 0.0127], ["N", 0.1659, 0.1654, 0.0133], ["N", 0.3271, 0.4935, 0.0144], ["N", 0.5002, 0.8307, 0.0114], ["N", 0.5024, 0.3346, 0.0143], ["N", 0.6667, 0.6652, 0.0148], ["N", 0.8297, 0.9974, 0.0134], ["N", 0.6645, 0.166, 0.0129], ["N", 0.8322, 0.4975, 0.0145], ["N", 0.9994, 0.8349, 0.0141], ["N", 0.9983, 0.332, 0.0136], ["Ga", 0.1663, 0.6647, 0.0568], ["Ga", 0.3367, 0.0026, 0.0557], ["Ga", 0.1673, 0.1676, 0.0554], ["Ga", 0.332, 0.4984, 0.0558], ["Ga", 0.5007, 0.8337, 0.0544], ["Ga", 0.5015, 0.3341, 0.0555], ["Ga", 0.666, 0.6666, 0.0562], ["Ga", 0.8318, 0.9996, 0.0555], ["Ga", 0.6663, 0.1671, 0.0548], ["Ga", 0.8323, 0.4983, 0.0559], ["Ga", 0.9986, 0.8338, 0.0568], ["Ga", 1.0, 0.3328, 0.0554], ["N", 0.0, 0.5, 0.0696], ["N", 0.1667, 0.8333, 0.0696], ["N", 0.0, 0.0, 0.0696], ["N", 0.1667, 0.3333, 0.0696], ["N", 0.3333, 0.6667, 0.0696], ["N", 0.3333, 0.1667, 0.0696], ["N", 0.5, 0.5, 0.0696], ["N", 0.6667, 0.8333, 0.0696], ["N", 0.5, 0.0, 0.0696], ["N", 0.6667, 0.3333, 0.0696], ["N", 0.8333, 0.6667, 0.0696], ["N", 0.8333, 0.1667, 0.0696], ["Ga", 0.0, 0.5, 0.1118], ["Ga", 0.1667, 0.8333, 0.1118], ["Ga", 0.0, 0.0, 0.1118], ["Ga", 0.1667, 0.3333, 0.1118], ["Ga", 0.3333, 0.6667, 0.1118], ["Ga", 0.3333, 0.1667, 0.1118], ["Ga", 0.5, 0.5, 0.1118], ["Ga", 0.6667, 0.8333, 0.1118], ["Ga", 0.5, 0.0, 0.1118], ["Ga", 0.6667, 0.3333, 0.1118], ["Ga", 0.8333, 0.6667, 0.1118], ["Ga", 0.8333, 0.1667, 0.1118], ["N", 0.1667, 0.6667, 0.1255], ["N", 0.3333, 1.0, 0.1255], ["N", 0.1667, 0.1667, 0.1255], ["N", 0.3333, 0.5, 0.1255], ["N", 0.5, 0.8333, 0.1255], ["N", 0.5, 0.3333, 0.1255], ["N", 0.6667, 0.6667, 0.1255], ["N", 0.8333, 1.0, 0.1255], ["N", 0.6667, 0.1667, 0.1255], ["N", 0.8333, 0.5, 0.1255], ["N", 0.0, 0.8333, 0.1255], ["N", 1.0, 0.3333, 0.1255], ["Ga", 0.1667, 0.6667, 0.1676], ["Ga", 0.3333, 1.0, 0.1676], ["Ga", 0.1667, 0.1667, 0.1676], ["Ga", 0.3333, 0.5, 0.1676], ["Ga", 0.5, 0.8333, 0.1676], ["Ga", 0.5, 0.3333, 0.1676], ["Ga", 0.6667, 0.6667, 0.1676], ["Ga", 0.8333, 1.0, 0.1676], ["Ga", 0.6667, 0.1667, 0.1676], ["Ga", 0.8333, 0.5, 0.1676], ["Ga", 0.0, 0.8333, 0.1676], ["Ga", 1.0, 0.3333, 0.1676], ["N", 0.0, 0.5, 0.1814], ["N", 0.1667, 0.8333, 0.1814], ["N", 0.0, 0.0, 0.1814], ["N", 0.1667, 0.3333, 0.1814], ["N", 0.3333, 0.6667, 0.1814], ["N", 0.3333, 0.1667, 0.1814], ["N", 0.5, 0.5, 0.1814], ["N", 0.6667, 0.8333, 0.1814], ["N", 0.5, 0.0, 0.1814], ["N", 0.6667, 0.3333, 0.1814], ["N", 0.8333, 0.6667, 0.1814], ["N", 0.8333, 0.1667, 0.1814], ["Ga", 0.0, 0.5, 0.2235], ["Ga", 0.1667, 0.8333, 0.2235], ["Ga", 0.0, 0.0, 0.2235], ["Ga", 0.1667, 0.3333, 0.2235], ["Ga", 0.3333, 0.6667, 0.2235], ["Ga", 0.3333, 0.1667, 0.2235], ["Ga", 0.5, 0.5, 0.2235], ["Ga", 0.6667, 0.8333, 0.2235], ["Ga", 0.5, 0.0, 0.2235], ["Ga", 0.6667, 0.3333, 0.2235], ["Ga", 0.8333, 0.6667, 0.2235], ["Ga", 0.8333, 0.1667, 0.2235], ["N", 0.1667, 0.6667, 0.2373], ["N", 0.3333, 1.0, 0.2373], ["N", 0.1667, 0.1667, 0.2373], ["N", 0.3333, 0.5, 0.2373], ["N", 0.5, 0.8333, 0.2373], ["N", 0.5, 0.3333, 0.2373], ["N", 0.6667, 0.6667, 0.2373], ["N", 0.8333, 1.0, 0.2373], ["N", 0.6667, 0.1667, 0.2373], ["N", 0.8333, 0.5, 0.2373], ["N", 0.0, 0.8333, 0.2373], ["N", 1.0, 0.3333, 0.2373], ["H", 0.3333, 1.0, 0.2592], ["H", 0.1667, 0.1667, 0.2592], ["H", 0.3333, 0.5, 0.2592], ["H", 0.5, 0.8333, 0.2592], ["H", 0.6667, 0.6667, 0.2592], ["H", 0.6667, 0.1667, 0.2592], ["H", 0.8333, 0.5, 0.2592], ["H", 0.0, 0.8333, 0.2592], ["H", 1.0, 0.3333, 0.2592], ["O", 0.4852, 0.6433, 0.6854], ["O", 0.5081, 0.8988, 0.8726], ["Sc", 0.0258, 0.7489, 0.8917], ["Sc", 0.4942, 0.3515, 0.9397], ["Sc", 0.1422, 0.4796, 0.9393], ["Al", 0.5868, 0.9971, 0.7768], ["Al", 0.845, 0.5131, 0.9457], ["O", 0.9695, 0.991, 0.9604], ["O", 0.1395, 0.6499, 0.7252], ["Sc", 0.4929, 0.817, 0.6631], ["Sc", 0.0127, 0.6354, 0.8156], ["Al", 0.3158, 0.1152, 0.8924], ["O", 0.3379, 0.5718, 0.7446], ["Al", 0.9837, 0.0583, 0.7915], ["N", 0.4968, 0.4946, 0.6433], ["O", 0.5209, 0.0165, 0.645], ["O", 0.0304, 0.8389, 0.7457], ["Sc", 0.3207, 0.9912, 0.6684], ["Al", 0.8847, 0.2255, 0.8903], ["N", 0.2615, 0.1519, 0.7445], ["N", 0.3466, 0.3921, 0.8001], ["O", 0.1386, 0.4247, 0.8429], ["N", 0.3652, 0.3228, 0.6879], ["N", 0.9873, 0.8919, 0.8541], ["N", 0.8347, 0.2597, 0.8544], ["Sc", 0.6691, 0.6644, 0.6655], ["O", 0.4903, 0.5098, 0.9625], ["O", 0.4467, 0.0254, 0.759], ["O", 0.3402, 0.1439, 0.8541], ["N", 0.0116, 0.1573, 0.6907], ["O", 0.9987, 0.9886, 0.6425], ["O", 0.1469, 0.9811, 0.8995], ["Al", 0.3976, 0.2312, 0.7171], ["N", 0.6558, 0.3281, 0.6467], ["Al", 0.8347, 0.7919, 0.8305], ["Al", 0.6703, 0.1777, 0.6599], ["O", 0.1112, 0.2964, 0.9587], ["O", 0.9981, 0.6005, 0.8589], ["Sc", 0.5374, 0.0081, 0.7176], ["Sc", 0.1696, 0.1661, 0.6653], ["N", 0.7189, 0.1812, 0.7613], ["O", 0.918, 0.4253, 0.6923], ["Al", 0.9685, 0.1396, 0.9445], ["Al", 0.0058, 0.6889, 0.7249], ["O", 0.5577, 0.8739, 0.7505], ["Al", 0.3062, 0.23, 0.7819], ["N", 0.6828, 0.3459, 0.9563], ["O", 0.4883, 0.764, 0.925], ["O", 0.3433, 0.2727, 0.9066], ["Al", 0.5458, 0.6556, 0.9369], ["Sc", 0.8283, 0.9938, 0.6735], ["Al", 0.9869, 0.973, 0.8896], ["O", 0.9703, 0.4565, 0.8023], ["O", 0.0113, 0.5098, 0.6437], ["O", 0.8603, 0.6721, 0.9624], ["O", 0.1816, 0.3438, 0.6448], ["Sc", 0.8071, 0.3395, 0.7271], ["N", 0.6306, 0.6325, 0.7505], ["O", 0.5264, 0.0228, 0.9569], ["O", 0.3178, 0.6683, 0.6433], ["Sc", 0.0122, 0.3288, 0.6719], ["Sc", 0.4442, 0.5767, 0.78], ["O", 0.4372, 0.1116, 0.6998], ["O", 0.6859, 0.5215, 0.6912], ["Al", 0.9073, 0.2179, 0.7652], ["O", 0.6484, 0.4328, 0.8594], ["O", 0.409, 0.4555, 0.8577], ["O", 0.5951, 0.9644, 0.8122], ["Sc", 0.5362, 0.723, 0.7258], ["O", 0.9966, 0.4025, 0.9024], ["Al", 0.3493, 0.4736, 0.6712], ["O", 0.8466, 0.6822, 0.6424], ["Sc", 0.8323, 0.7404, 0.7697], ["Sc", 0.4713, 0.3233, 0.8324], ["Al", 0.9649, 0.3296, 0.8257], ["O", 0.001, 0.7016, 0.687], ["O", 0.8449, 0.8882, 0.7978], ["O", 0.6329, 0.9115, 0.6959], ["O", 0.3489, 0.1669, 0.6421], ["O", 0.8509, 0.8367, 0.6871], ["O", 0.2804, 0.6183, 0.9632], ["Sc", 0.4093, 0.869, 0.913], ["Sc", 0.5477, 0.8103, 0.8388], ["O", 0.886, 0.8233, 0.9106], ["Sc", 0.5943, 0.1028, 0.8705], ["O", 0.96, 0.2023, 0.801], ["O", 0.3919, 0.6456, 0.8169], ["O", 0.6711, 0.836, 0.6426], ["O", 0.6915, 0.7883, 0.9595], ["Al", 0.3734, 0.4359, 0.8954], ["O", 0.8724, 0.5643, 0.9097], ["N", 0.6676, 0.7198, 0.8473], ["O", 0.3536, 0.8422, 0.6884], ["O", 0.8429, 0.5574, 0.7397], ["O", 0.9467, 0.0817, 0.7546], ["O", 0.8248, 0.1547, 0.9592], ["O", 0.6984, 0.1783, 0.6974], ["O", 0.1993, 0.4896, 0.6909], ["O", 0.1972, 0.7283, 0.9008], ["Al", 0.4922, 0.337, 0.6585], ["O", 0.4393, 0.0675, 0.8997], ["O", 0.8232, 0.172, 0.6456], ["O", 0.3564, 0.1942, 0.9613], ["N", 0.1513, 0.0694, 0.797], ["O", 0.0045, 0.3635, 0.7422], ["O", 0.1765, 0.834, 0.8053], ["O", 0.8536, 0.6664, 0.8068], ["Al", 0.677, 0.1755, 0.9431], ["Sc", 0.1774, 0.9822, 0.8328], ["Sc", 0.0636, 0.0516, 0.7243], ["Al", 0.169, 0.5089, 0.7296], ["Al", 0.9981, 0.8421, 0.6654], ["Sc", 0.2266, 0.9585, 0.7695], ["O", 0.9566, 0.115, 0.9051], ["Al", 0.5624, 0.2134, 0.7671], ["Sc", 0.815, 0.4219, 0.8768], ["O", 0.1536, 0.8339, 0.644], ["Sc", 0.841, 0.5111, 0.6654], ["Sc", 0.1448, 0.5464, 0.8779], ["O", 0.5778, 0.3275, 0.7364], ["O", 0.2597, 0.4947, 0.9035], ["N", 0.5552, 0.5444, 0.9084], ["O", 0.1463, 0.9898, 0.6868], ["Al", 0.3046, 0.4709, 0.8298], ["Al", 0.6127, 0.572, 0.8707], ["N", 0.719, 0.1938, 0.9053], ["Al", 0.8532, 0.8163, 0.9465], ["Al", 0.6681, 0.5139, 0.7292], ["O", 0.988, 0.5043, 0.9608], ["N", 0.4675, 0.2296, 0.7959], ["Sc", 0.1678, 0.6598, 0.6751]]}, "definitions": "The barrier for holes is the channel's valence edge less the insulator's, and that for electrons is the insulator's conduction edge less the channel's. By our own rule, the glass's valence edge passes over one filled level for every 20 anions, which in oxides usually puts it 0.2 to 0.7 eV under the highest, and with nitrogen can put it further. Its conduction edge passes over up to as many empty levels that are spread over fewer than ten atoms.", "run_times": ["r²SCAN and HSE06 on the channel's crystal (4 atoms): 11 s on 16 vCPUs (Intel Xeon).", "melt, quench and vibrations of the glass with PET-MAD, 6 runs (118 atoms): 1,931 to 2,620 s each on 4 vCPUs (AMD EPYC).", "r²SCAN relaxation of the glass in the DFT code, 6 runs (118 atoms): 122 to 388 s each on 16 vCPUs (AMD EPYC).", "levels of the glass in the DFT code, once with HSE06 and twice with dielectric-dependent PBE0, 6 runs (118 atoms): 204 to 395 s each on 16 vCPUs (AMD EPYC, Intel Xeon).", "melt and quench of the insulator on the channel with PET-MAD, 10 runs (299 atoms): 754 to 1,615 s each on 16 vCPUs (AMD EPYC, Intel Xeon).", "r²SCAN relaxation of the stack in the DFT code, 10 runs (389 atoms): 342 to 970 s each on 16 vCPUs (Intel Xeon)."]}